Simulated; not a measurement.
{"formula": "IrZn", "space_group": "P-6m2", "property": "relaxed structure and formation energy", "method": {"name": "r²SCAN", "program": "dft", "known_error": "On alloys and other crystals with few anions or none in our tests, it missed measured formation enthalpies by 0.05 eV per atom and volumes by 1.5% on average. Its competing phases and elements may have used any of our builds. Put on one zero, their energies agreed within 0.13 meV per atom in nine of ten, but about one magnetic run in fifty ended in another state."}, "notes": ["A learned potential took the relaxation's first steps, and DFT finished it. No distortion of lower symmetry was looked for, except any that an order of spins or orbitals brings, so the crystal may be unstable against one.", "The values with spin–orbit coupling rest on a further run, with no atom moved. All the others leave it out.", "The hull is built from a list of measured and predicted phases of these elements, in the same method. Most of those were relaxed by a learned potential and then loosely by DFT, which in a few left the potential's cell as it was.", "In our tests the cohesive energies of 22 transition metals missed by 0.4 eV per atom on average, and a compound carries its elements' errors in proportion.", "The states at the Fermi level are averaged over about 0.1 eV.", "The formation energy is relative to fcc Ir and hcp Zn.", "The relaxed crystal is itself among the listed phases, one from the Materials Project."], "structure": {"cell": {"a": 2.776, "c": 4.146}, "sites": [["Ir", "1a", 0, 0, 0], ["Zn", "1d", "1/3", "2/3", 0.5]], "relaxed_in": "r²SCAN", "before_relaxation": {"source": "a calculated one from the Materials Project", "space_group": "P-6m2", "cell": {"a": 2.777, "c": 4.164}, "sites": [["Ir", "1a", 0, 0, 0], ["Zn", "1d", "1/3", "2/3", 0.5]]}}, "values": {"formation_energy_eV_per_atom": -0.22, "energy_above_hull_meV_per_atom": 20, "cohesive_energy_eV_per_atom": 4.52, "band_gap_eV": 0.0, "states_at_fermi_level_per_eV_per_atom": 0.37, "unenhanced_sommerfeld_coefficient_mJ_per_K2_per_mol_of_atoms": 0.87, "density_g_per_cm3": 15.46, "volume_Å3_per_atom": 13.83, "magnetic_order": "none", "formation_energy_with_spin_orbit_eV_per_atom": -0.22, "band_gap_with_spin_orbit_eV": 0.0, "states_at_fermi_level_with_spin_orbit_per_eV_per_atom": 0.46, "dimensions_of_bonding": 3, "is_polar": false, "nearest_neighbours_Å": {"Ir–Zn": 2.62}, "neighbours": {"Ir": "6 Zn at 2.62 Å and 6 Ir at 2.78 Å [anticuboctahedron]", "Zn": "6 Ir at 2.62 Å and 6 Zn at 2.78 Å [anticuboctahedron]"}, "lowest_mixture_of_other_formulas": [{"formula": "Ir4Zn9", "space_group": "I4/mmm", "share_of_atoms": 0.565, "formation_energy_eV_per_atom": -0.305, "structure_is_from": "our own calculations"}, {"formula": "Ir3Zn", "space_group": "Imm2", "share_of_atoms": 0.435, "formation_energy_eV_per_atom": -0.122, "structure_is_from": "OQMD"}], "energy_above_that_mixture_meV_per_atom": 5}, "notes_on_the_results": {"notes": ["The crystal lies 20 meV per atom above another structure of this formula, one from OQMD in space group C2/m. That structure has a formation energy of −0.240 eV per atom and 13.9 Å³ per atom, and is listed with 4 atoms in its primitive cell. On its own mesh of k-points, that structure's gap is zero in r²SCAN.", "No lower state came from starting with parallel spins."]}, "run_times": {"relaxation_and_ground_state": ["r²SCAN single point, 4 runs (2 atoms): from 2 s (2,250 k-points, light settings) to 15 s (2,250 k-points, spin-polarised, light settings) on 4 vCPUs, summing to 28 s.", "r²SCAN relaxation, 2 runs (2 atoms, 5 steps): 7 s (3,888 k-points) and 14 s (9,216 k-points) on 4 vCPUs (AMD EPYC 9R45).", "r²SCAN single point with band energies (2 atoms, 1,960 k-points, bands at 549 k-points): 8 s on 4 vCPUs (Intel Xeon 6975P-C).", "r²SCAN single point with density of states (2 atoms, 6,174 k-points): 12 s on 4 vCPUs (Intel Xeon Platinum 8488C).", "r²SCAN+SOC single point with density of states (2 atoms, 6,174 k-points): 20 s on 4 vCPUs (AMD EPYC 9R45).", "Together these used 5.9 vCPU-minutes."]}}